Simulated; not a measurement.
{"formula": "Ba3GeS5", "space_group": "Pnma", "property": "the band gap in LAK, TASK, mTASK or HLE17, semilocal stand-ins for a hybrid", "method": {"name": "a meta-GGA made for gaps, starting from the crystal as relaxed in r²SCAN+rVV10", "program": "VASP 6.6.1", "settings": {"functional": "TASK"}, "run_in": "TASK", "in_general": "Each meta-GGA is self-consistent on the ground state's structure and magnetic order, without spin–orbit coupling. Against measured gaps, our mean signed errors for s–p semiconductors and for insulators over 4.5 eV were: TASK +0.1 and −0.5 eV, mTASK +0.4 and +0.5, LAK −0.2 and −2.4, HLE17 −0.3 and −1.7, and r²SCAN −0.6 and −2.5. All were low for oxides with empty d shells, and TASK averaged −0.7 in oxides and fluorides. VASP gives the levels, and our own scripts find the band edges. Any check in GPAW calls Libxc through a wrapper of our own for LAK and HLE17, and makes some of its PAW files afresh."}, "values": {"band_gap_in_TASK_in_eV": 3.06, "excess_of_the_least_direct_gap_over_the_band_gap_in_TASK_in_eV": 0.07}, "structure": {"cell": {"a": 12.001, "b": 9.564, "c": 8.599}, "sites": [["Ba", "4c", 0.0203, 0.25, 0.1128], ["Ba", "8d", 0.182, 0.0179, 0.5761], ["Ge", "4c", 0.4008, 0.25, 0.8054], ["S", "4c", 0.2188, 0.25, 0.8493], ["S", "4c", 0.2657, 0.25, 0.3182], ["S", "4c", 0.4988, 0.25, 0.0201], ["S", "8d", 0.0557, 0.5593, 0.1801]], "relaxed_in": "r²SCAN+rVV10", "starting_structure": "a measured one from the Crystallography Open Database"}, "notes_on_the_results": {"notes": ["Band gap in TASK, by VASP, on the structure that r²SCAN+rVV10 gave: 3.06 eV, indirect, from Γ to a point near k = (0, 0, 0.42). The least direct gap is 3.14 eV, at a point near k = (0, 0, 0.33). Here k is in the reciprocal axes of the conventional cell.", "Band gap in r²SCAN+rVV10 itself, by our DFT code in the ground state: 2.51 eV, indirect, from Γ to a point near k = (0, 0, 0.42)."]}, "run_times": {"this_calculation": ["VASP, TASK ground state and band-edge search (36 atoms, 12 k-points): 62 min on 16 vCPUs (AMD EPYC)."]}}